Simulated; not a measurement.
{"reaction": "SnMe(OH)3 → Sn(OH)3 + Me", "what": "Loss of Me from trihydroxo(methyl)tin as a radical, in the gas", "ligands": {"Me": "methyl", "OH": "hydroxo"}, "about": "Each species is calculated as one uncharged molecule in vacuum, in its lowest form found, whatever its form in a real solid, liquid or vapour. Molecules are chosen to fill series, and some have never been made.", "series": ["Loss of Me from MMe(OH)3 as a radical, in the gas", "Loss of X from Sn(OH)3X as a radical, in the gas", "Loss of Me from SnMeZ3 as a radical, in the gas", "Loss of Me from SnMeₙ(OH)₄₋ₙ as a radical, in the gas"], "method": {"program": "The DFT code, in Gaussian basis sets, with all electrons and scalar relativity (X2C).", "structures": "Shapes, conformers and spins were searched with the learned potential OrbMol-v2. The lowest few of each spin were then relaxed in PBE0-D3(BJ), which also gave the harmonic vibrations. That used x2c-TZVPPall on C and H, and the energies' basis on other atoms.", "energies": "Single points on those structures, each with a search for lower electronic states, in x2c-TZVPPall (quadruple zeta from K on) with added diffuse functions, and with no counterpoise correction. Open shells are unrestricted, and so is a singlet where that lowers it. Each species has the spin that is lowest in ωB97M-V, which is the main method. ωB97M(2) is a double hybrid.", "CCSD(T)": "On restricted Hartree–Fock orbitals, in x2c-TZVPPall, plus MP2's change on going to x2c-QZVPPall with added diffuse functions. Hf to Hg instead have cc-pwCVTZ-PP and cc-pwCVQZ-PP, with core potentials. The valence is correlated, with any shells just under it, and the rest is frozen. It isn't extrapolated to a complete basis.", "thermal_terms": "An ideal gas at 1 bar, of rigid rotors with PBE0-D3(BJ)'s unscaled harmonic vibrations. The entropy of modes under about 100 cm⁻¹ is damped by Grimme's formula. Only one conformer counts, so entropies and free energies of floppy molecules are rough. All the methods share these terms, and the spin–orbit shift.", "charges_and_bond_orders": "Intrinsic charges and spin populations come from the DFT code's own form of intrinsic atomic orbitals, and bond orders are Wiberg–Mayer indices in similar orbitals.", "spin_orbit_coupling": "Its shift is that of self-consistent two-component PBE0, in a triple-zeta basis with spin–orbit core potentials on heavy atoms. A light degenerate radical has its first-order lowering instead, and a free F, Cl or Br atom has its hydride's shift plus that lowering (an atom's from the DFT code's built-in PBE atom)."}, "check_against_measurements": "On 36 measured main-group bond enthalpies (nearly all to H, halogens or alkyls, and none of them to Ga or In), ωB97M-V is off by a mean of 10 kJ/mol (3.1%), and passes the marks that were set beforehand. Its changes between like molecules are 18% off, and 40 of the 40 clear ones have the right sign. The other methods' mean errors are PBE0-D3(BJ) 4.7% on 39, r²SCAN-D4 5.4% on 39, ωB97M(2) 3.3%, CCSD(T) 3.3% on 38. Cases that the two ωB97M functionals were probably fitted to don't count for those.", "check_of_the_search": "Of 139 random reactions that were searched again, with 2.5 times the effort and other random starts, 0 of 263 species and 2 of 32 saddles came out over 4 kJ/mol lower. The largest fall in a barrier was 41 kJ/mol (13%). The reaction enthalpies moved by a mean of 0.1 kJ/mol (0.04%). That leaves out 1 whose repeat hadn't ended.", "products_less_reactants": {"enthalpy_at_298_K_kJ_per_mol": {"ωB97M-V": 289.5, "PBE0-D3(BJ)": 278.5, "r²SCAN-D4": 256.6, "ωB97M(2)": 294.6, "CCSD(T)": 294.0}, "agreement": "The 5 values agree on its sign. They span 38 kJ/mol, or 13% of ωB97M-V's.", "its_parts_kJ_per_mol": {"ωB97M-V electronic energy": 304.8, "spin–orbit shift": 0.0, "PBE0-D3(BJ) zero-point energy": -20.5, "heating to 298 K": 5.2}, "PBE0-D3(BJ)_entropy_at_298_K_J_per_mol_K": 163, "ωB97M-V_Gibbs_energy_at_1_bar_kJ_per_mol": {"298 K": 241, "500 K": 208, "700 K": 175}, "D3(BJ)_dispersion's_part_of_PBE0's_value_kJ_per_mol": 6.0}, "the_broken_bond_in_PBE0-D3(BJ)": {"ligand": "Me", "distances_Å": {"Sn–C": 2.11}, "bond_order": 0.87, "relaxed_force_constant_N_per_m": 232, "ligand's_intrinsic_charge_e": -0.24, "ligand's_Bader_charge_e": -0.28, "electronic_energy_to_part_the_unrelaxed_fragments_kJ_per_mol": 330, "their_relaxation_afterwards_kJ_per_mol": {"the rest": -9, "the ligand": -27}}, "ceilings_on_the_rate": {"method": "A rough ceiling, as no path was searched: the equilibrium constant, times the rate at which the two products would rejoin if every collision of hard spheres 5 Å across did so, and at most kT/h. A barrier to rejoining, a change of spin or the need to line up makes the real rate lower, perhaps by powers of ten. It's the forward rate alone, in the high-pressure limit, so a small molecule at a reactor's pressure can be far slower, and a surface far faster. The rates aren't checked against measurements, and an error of 10 kJ/mol changes one 8-fold at 300 °C. The methods share their entropies, whose error can be tenfold too, and isn't in the spread.", "200 °C": {"log10_of_the_rate_per_s": {"ωB97M-V": -13.4, "PBE0-D3(BJ)": -12.2, "r²SCAN-D4": -9.8, "ωB97M(2)": -14.0, "CCSD(T)": -13.9}, "spread_across_methods_in_powers_of_ten": 4.2, "in_ωB97M-V": {"set_by": "the products' parting", "ΔH_kJ_per_mol": 290, "log10_of_the_prefactor_of_exp(−ΔH/RT)_per_s": 18.6}}, "300 °C": {"log10_of_the_rate_per_s": {"ωB97M-V": -7.9, "PBE0-D3(BJ)": -6.9, "r²SCAN-D4": -4.9, "ωB97M(2)": -8.3, "CCSD(T)": -8.3}, "spread_across_methods_in_powers_of_ten": 3.5, "in_ωB97M-V": {"set_by": "the products' parting", "ΔH_kJ_per_mol": 289, "log10_of_the_prefactor_of_exp(−ΔH/RT)_per_s": 18.5}}, "400 °C": {"log10_of_the_rate_per_s": {"ωB97M-V": -4.0, "PBE0-D3(BJ)": -3.1, "r²SCAN-D4": -1.4, "ωB97M(2)": -4.4, "CCSD(T)": -4.3}, "spread_across_methods_in_powers_of_ten": 2.9, "in_ωB97M-V": {"set_by": "the products' parting", "ΔH_kJ_per_mol": 288, "log10_of_the_prefactor_of_exp(−ΔH/RT)_per_s": 18.4}}}, "species": [{"species": "SnMe(OH)3", "name": "trihydroxo(methyl)tin", "formula": "CH6O3Sn", "spin": "singlet", "starts_relaxed": {"by the learned potential": 32, "by DFT, until clearly higher": 2}, "in_PBE0-D3(BJ)": {"bonds_to_the_centre": [{"ligand": "Me", "count": 1, "distances_Å": {"Sn–C": 2.11}, "bond_order": 0.87, "relaxed_force_constant_N_per_m": 232, "ligand's_intrinsic_charge_e": -0.24}, {"ligand": "OH", "count": 3, "distances_Å": {"Sn–O": 1.962}, "bond_order": 0.73, "relaxed_force_constant_N_per_m": 320, "ligand's_intrinsic_charge_e": -0.5}], "angles_degrees": {"C–Sn–O": [112], "O–Sn–O": [106]}, "centre's_charge_e": {"intrinsic": 1.72, "Bader": 2.23}, "dipole_moment_D": 0.4, "highest_filled_level_eV": -8.44, "orbital_gap_eV": 7.31, "zero_point_energy_kJ_per_mol": 198.7, "entropy_at_298_K_J_per_mol_K": 393, "strongest_harmonic_infrared_bands_[cm⁻¹,km/mol]": [[210, 76], [275, 90], [625, 297], [845, 271], [3903, 195]], "atoms_Å": "Sn 0.000 0.000 0.000; C 0.308 -0.760 -1.944; H -0.591 -1.280 -2.269; H 0.522 0.066 -2.619; H 1.149 -1.451 -1.926; O 1.683 0.276 0.970; H 1.725 1.142 1.381; O -0.923 1.732 -0.011; H -1.657 1.754 0.606; O -1.087 -1.200 1.109; H -0.695 -1.346 1.972"}}, {"species": "Sn(OH)3", "name": "trihydroxotin", "formula": "H3O3Sn", "spin": "doublet", "⟨S²⟩_in_ωB97M-V": 0.757, "starts_relaxed": {"by the learned potential": 40, "by DFT, until clearly higher": 4}, "in_PBE0-D3(BJ)": {"bonds_to_the_centre": [{"ligand": "OH", "count": 3, "distances_Å": {"Sn–O": 1.972}, "bond_order": 0.8, "relaxed_force_constant_N_per_m": 283, "ligand's_intrinsic_charge_e": -0.46}], "angles_degrees": {"O–Sn–O": [105, 106]}, "centre's_charge_e": {"intrinsic": 1.38, "Bader": 1.81}, "centre's_intrinsic_spin_population": 0.57, "dipole_moment_D": 1.9, "highest_filled_level_eV": -6.86, "orbital_gap_eV": 2.94, "zero_point_energy_kJ_per_mol": 100.0, "entropy_at_298_K_J_per_mol_K": 361, "strongest_harmonic_infrared_bands_[cm⁻¹,km/mol]": [[587, 25], [596, 221], [812, 40], [822, 139], [3885, 241]], "atoms_Å": "Sn 0.000 0.000 0.000; O 0.041 1.365 -1.423; H 0.825 1.919 -1.396; O 0.592 0.929 1.636; H 0.286 0.510 2.444; O -1.906 -0.415 0.289; H -2.398 -0.538 -0.526"}}, {"species": "Me", "name": "methyl radical", "formula": "CH3", "smiles": "[CH3]", "spin": "doublet", "⟨S²⟩_in_ωB97M-V": 0.753}], "run_times": ["search over shapes, conformers and spins, with the learned potential OrbMol-v2, 3 runs (4 to 11 atoms): 14 to 76 s each on 4 vCPUs (AMD EPYC).", "PBE0-D3(BJ) relaxations and vibrations, in the DFT code, 3 runs (4 to 11 atoms): 14 to 375 s each on 4 vCPUs (AMD EPYC, Intel Xeon).", "single points in four functionals, with PBE0's charges and bond orders, in the DFT code, 3 runs (4 to 11 atoms): 15 to 104 s each on 4 vCPUs (AMD EPYC).", "PBE0 single points without and with spin–orbit coupling, in the DFT code, 3 runs (4 to 11 atoms): 3 to 38 s each on 4 vCPUs (AMD EPYC).", "CCSD(T) in a triple-zeta basis, and MP2 in a quadruple-zeta one, in the DFT code (11 atoms): 52 s on 16 vCPUs (AMD EPYC).", "CCSD(T) in a triple-zeta basis, and MP2 in a quadruple-zeta one, in the DFT code (7 atoms): 89 s on 8 vCPUs (AMD EPYC).", "CCSD(T) in a triple-zeta basis, and MP2 in a quadruple-zeta one, in the DFT code (4 atoms): 4 s on 4 vCPUs (AMD EPYC).", "PBE0-D3(BJ) single points of the two unrelaxed fragments, in the DFT code (7 atoms): 7 s on 4 vCPUs (AMD EPYC)."]}